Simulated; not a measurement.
{"formula": "KNaMg2Si4O10F2", "space_group": "C2/m", "property": "large polarons", "method": {"name": "r²SCAN, by Fröhlich's model and Feynman's solution of it, from the band masses, the Born charges and the vibrations at Γ", "program": "dft", "known_error": "In our tests on six simple semiconductors and halides, the electrons' coupling lay within 20% of the value that follows from measurements in five (listed by Devreese, arXiv:cond-mat/0004497) and was half of it in CuCl (whose measured phonon we took from memory), and holes, edges of d or f bands and compounds of Pb, Bi or Po weren't tested."}, "notes": ["Masses are in electron masses, at the polar phonons' energy from each band edge, and α is the Fröhlich coupling. The model leaves out short-range forces, which can trap a carrier whatever its α.", "The remaining notes are on the crystal's structure and ground state.", "The gap in r²SCAN is typically 20 to 30% too narrow, by our tests."], "structure": {"cell": {"a": 5.291, "b": 9.079, "c": 10.238, "beta": 101.25}, "sites": [["K", "2a", 0, 0, 0], ["Na", "2d", 0, 0.5, 0.5], ["Mg", "4h", 0, 0.1659, 0.5], ["Si", "8j", 0.0816, 0.33, 0.2259], ["O", "4i", 0.447, 0, 0.8307], ["O", "8j", 0.1407, 0.3187, 0.3833], ["O", "8j", 0.1909, 0.2473, 0.8403], ["F", "4i", 0.0945, 0, 0.3913]], "relaxed_in": "r²SCAN", "starting_structure": "a calculated one from the Materials Project"}, "values": {"electron_frohlich_coupling": 3.18, "electron_polaron_binding_meV": 186, "electron_polaron_mass_m_e": 1.0, "hole_frohlich_coupling": 13.0, "hole_polaron_binding_meV": null, "hole_polaron_mass_m_e": null, "mean_longitudinal_polar_phonon_meV": 56}, "ground_state": {"method": "r²SCAN", "program": "dft", "energy_above_hull_meV_per_atom": 0, "magnetic_order": "none"}, "notes_on_the_results": {"notes": ["ε∞ is 2.37 and ε₀ is 6.18, and 1/ε∞ − 1/ε₀, as a mean over directions, is 0.260. The longitudinal polar modes that screen most lie between 13 and 139 meV. One mean stands for them only roughly.", "Electrons, at Γ: the conductivity mass is 0.51, and α uses ⟨√m⟩² = 0.50. Summed over the polar modes, α is 3.18, and with a mean phonon of 56 meV the length √(ħ/2mω) is 11.6 Å. The polaron is bound by 186 meV, and its mass is 1.0.", "Holes, at Γ: the conductivity mass is 7.7, and α uses ⟨√m⟩² = 8.5. Summed over the polar modes, α is 13.05, and with a mean phonon of 56 meV the length √(ħ/2mω) is 2.8 Å. The polaron is bound by 1170 meV, and its mass is 6200. With the band's anisotropy, the coupling adds to the polaron's mass, to first order, as α = 19.85 would in a round band. By direction and band, the masses run from about 1.5 to 29 or more, so one mass stands for them only roughly. The polaron's binding and mass count as no value, since so strongly coupled a carrier may well trap itself and hop, which a large polaron's model doesn't describe. Many carriers would lie further from the edge than the band was followed, so the conductivity mass and the polaron's mass are rough.", "Each band within 0.12 eV of an edge is calculated out to 0.4 Å⁻¹ from it, and interpolated smoothly between the calculated directions. The conductivity mass is from the carriers' mean squared speed in those bands, by Boltzmann's weights. Their kT is set to two fifths of the phonons' energy, so that a parabolic band's current would be carried at that energy.", "For the coupling and the range of masses, a band is taken as a parabola in each direction, which understates α and the polaron's mass where it flattens further out. Where it doesn't reach the phonons' energy, the parabola is fitted where it comes nearest to that, and is rough. In the coupling, a split-off band counts by its Boltzmann factor at 300 K, or is left out if it's over 0.04 eV away and flat in some direction. A polaron's mass is the conductivity mass times the factor that Feynman's whole solution gives for the ellipsoid that best fits its band."]}, "run_times": {"this_property": ["r²SCAN DFPT Γ-point phonons, permittivity and Born charges with their ground state (20 atoms, 45 k-points, further k-points of its own for the field's response): 96 s on 4 vCPUs (Intel Xeon 6975P-C).", "r²SCAN single point with band energies (20 atoms, 45 k-points, bands at 105 k-points): 9 s on 16 vCPUs (AMD EPYC).", "Together these used 8.8 vCPU-minutes."]}}